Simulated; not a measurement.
{"formula": "Mg3Ti9O20", "space_group": "P1", "property": "orbital make-up of the electronic states", "method": {"name": "r²SCAN+U (U = 1.4 eV on Ti), with Löwdin's projections of the states", "program": "our DFT code", "known_error": "In our tests on eleven compounds of Cr to Ni, VASP's U, which acts on other orbitals than our DFT code's, gave the d states 1 to 9 points more of the valence edge, in one made the lowest empty state another band's, and moved the d states' centre up by up to 0.4 eV and the anion's p down by up to 0.6 in the five where those were compared, while another choice of orbitals often changes a share by 10 to 60% of itself."}, "notes": ["Our DFT code projects the states on free atoms' orbitals, made orthogonal by Löwdin's method, and our own script averages over energy, so counts and shares are approximate.", "A shell's centre is the mean energy of the middle 80% of its filled states, over all its element's atoms, and its marks are the means around their 10% and 90% points. Its count includes its share of the bonds, so a formally empty shell has one too.", "What a shell has below the lowest energy that is counted, as in the 2s bands of N, O and F, is left out, so its count can be short.", "Energies are from the valence-band top, and states are counted down to −12 eV. A shell may have gaps between its marks, so its centre is a mean and needn't be a level. Weight in a distant band can pull a mark far out, and the centre too.", "The U lowers the filled states of the shell that it acts on and raises the empty ones, so these figures depend on its size.", "The shares of the highest filled and the lowest empty state are means over any states that are degenerate with them. Those within 0.3 eV can differ, since a flatter band nearby can outweigh that state.", "The rest of the states lies in shells that aren't named, such as most elements' outer s, or in no orbital, as between the atoms. Most metals' empty p shells aren't projected on, so their neighbours' counts and shares take in part of that weight.", "The remaining notes are on the crystal's structure and ground state.", "r²SCAN+U can choose the wrong magnetic order, or give one to a crystal that really has none.", "A U can give moments to a compound with one d electron that really has none, as it does the metal SrVO₃, and VO₂, whose ions really pair.", "With a U, an order of the d orbitals can distort a crystal far more than it really does."], "caution": "The crystal's structure or ground state is in some doubt; see the notes after the results.", "structure": {"cell": {"a": 7.464, "b": 10.467, "c": 10.699, "alpha": 97.25, "beta": 105.42, "gamma": 109.82}, "sites": [["Mg", "1a", 0, 0, 0], ["Mg", "1a", 0.0007, 0.4993, 0.9992], ["Mg", "1a", 0.4435, 0.3324, 0.5002], ["Mg", "1a", 0.4464, 0.8339, 0.5004], ["Mg", "1a", 0.5001, 0.2495, 0.0013], ["Mg", "1a", 0.502, 0.7504, 0.0006], ["Ti", "1a", 0.0738, 0.2095, 0.8181], ["Ti", "1a", 0.0762, 0.7061, 0.8194], ["Ti", "1a", 0.1909, 0.0347, 0.3139], ["Ti", "1a", 0.1907, 0.5324, 0.314], ["Ti", "1a", 0.2556, 0.2972, 0.1835], ["Ti", "1a", 0.2569, 0.8005, 0.1849], ["Ti", "1a", 0.3756, 0.6269, 0.6867], ["Ti", "1a", 0.3783, 0.1263, 0.6864], ["Ti", "1a", 0.5697, 0.4558, 0.8144], ["Ti", "1a", 0.5749, 0.958, 0.8182], ["Ti", "1a", 0.6856, 0.7823, 0.3123], ["Ti", "1a", 0.6867, 0.285, 0.3163], ["Ti", "1a", 0.7551, 0.0503, 0.1828], ["Ti", "1a", 0.7576, 0.5464, 0.1807], ["Ti", "1a", 0.8704, 0.3765, 0.6842], ["Ti", "1a", 0.8737, 0.8768, 0.6881], ["Ti", "1a", 0.9443, 0.0793, 0.5003], ["Ti", "1a", 0.9494, 0.5853, 0.5002], ["O", "1a", 0.0068, 0.8526, 0.862], ["O", "1a", 0.008, 0.3519, 0.8653], ["O", "1a", 0.0335, 0.1341, 0.1865], ["O", "1a", 0.0362, 0.6366, 0.1852], ["O", "1a", 0.0966, 0.0381, 0.684], ["O", "1a", 0.1014, 0.5479, 0.6836], ["O", "1a", 0.1425, 0.9217, 0.1361], ["O", "1a", 0.1444, 0.4226, 0.1375], ["O", "1a", 0.2068, 0.6889, 0.9975], ["O", "1a", 0.2091, 0.1892, 0.0027], ["O", "1a", 0.2311, 0.1392, 0.4998], ["O", "1a", 0.2405, 0.6451, 0.5007], ["O", "1a", 0.2995, 0.409, 0.3633], ["O", "1a", 0.3056, 0.9108, 0.3617], ["O", "1a", 0.3488, 0.7932, 0.8132], ["O", "1a", 0.3496, 0.2922, 0.8162], ["O", "1a", 0.403, 0.1967, 0.3157], ["O", "1a", 0.4124, 0.6981, 0.314], ["O", "1a", 0.4364, 0.4777, 0.638], ["O", "1a", 0.4448, 0.9802, 0.6381], ["O", "1a", 0.5065, 0.6039, 0.8635], ["O", "1a", 0.507, 0.1038, 0.8638], ["O", "1a", 0.5343, 0.8821, 0.1861], ["O", "1a", 0.5365, 0.3869, 0.1892], ["O", "1a", 0.5868, 0.2887, 0.684], ["O", "1a", 0.5991, 0.7918, 0.6875], ["O", "1a", 0.6438, 0.1699, 0.1354], ["O", "1a", 0.6445, 0.6713, 0.1384], ["O", "1a", 0.7074, 0.9381, 0.999], ["O", "1a", 0.7088, 0.4402, 0.002], ["O", "1a", 0.7372, 0.4045, 0.5003], ["O", "1a", 0.7403, 0.892, 0.5004], ["O", "1a", 0.8048, 0.1548, 0.3649], ["O", "1a", 0.8063, 0.6622, 0.3662], ["O", "1a", 0.8465, 0.5417, 0.8122], ["O", "1a", 0.8496, 0.0398, 0.8135], ["O", "1a", 0.9116, 0.9459, 0.3164], ["O", "1a", 0.9189, 0.4567, 0.3168], ["O", "1a", 0.9384, 0.7285, 0.6341], ["O", "1a", 0.9427, 0.2235, 0.636]], "relaxed_in": "r²SCAN+U (U = 1.4 eV on Ti)", "starting_structure": "a calculated one from the Materials Project"}, "values": {"filled_shells": {"Ti 3d": {"electrons_per_atom": 1.9, "centre_eV": -5.87, "lower_mark_eV": -7.4, "upper_mark_eV": -2.1}, "O 2p": {"electrons_per_atom": 5.0, "centre_eV": -5.37, "lower_mark_eV": -7.2, "upper_mark_eV": -3.8}}, "shares_within_0.3_eV_of_the_valence_band_top_percent": {"Ti 3d": 88, "O 2p": 10, "the rest": 1}, "shares_within_0.3_eV_of_the_conduction_band_bottom_percent": {"Ti 3d": 92, "O 2p": 7, "the rest": 1}, "shares_of_the_highest_filled_state_percent": {"Ti 3d": 85, "O 2p": 13, "the rest": 1}, "shares_of_the_lowest_empty_state_percent": {"Ti 3d": 95, "O 2p": 5, "the rest": 1}, "other_spins_edge_below_the_valence_band_top_eV": 0.32, "other_spins_edge_above_the_conduction_band_bottom_eV": 0.04, "top_and_bottom_have_opposite_spins": true}, "ground_state": {"method": "r²SCAN+U", "program": "our DFT code", "energy_above_hull_meV_per_atom": 0, "magnetic_order": "ferrimagnetic", "kind_of_order_is_decided_in_this_method": false}, "notes_on_the_results": {"notes": ["The remaining notes are on the crystal's structure and ground state.", "The crystal's relaxation began in space group Cm with 32 atoms in the primitive cell, and didn't keep that symmetry.", "Against the structure on which the magnetic orders were first compared, the lowest one's relaxation shifts atoms by up to 0.10 Å.", "The electrons with a U may settle in several states, and this is the lowest that a search found in this cell."]}, "run_times": {"this_property": ["Our DFT code, r²SCAN+U single point with density of states (64 atoms, 45 k-points, 324-point k-mesh for the density of states, spin-polarised): 34 min on 16 vCPUs (AMD EPYC)."]}}